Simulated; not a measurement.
{"formula": "Sr3SiO", "space_group": "Pnma", "property": "point defect", "of": {"defect": "Li on Sr's site", "site": ["Sr", "8d", 0.2237, 0.0289, 0.7234]}, "method": {"name": "HSE06 supercell at one k-point, with the atoms held where r²SCAN+rVV10 left them after a search in PBEsol, and corrected for its size", "program": "VASP 6.6.1, with our DFT code for the band gap and the permittivities, and pydefect 0.10.1 for the correction", "known_error": "Only two deep acceptors' levels were checked, which were 0.06 and 0.13 eV deeper than measured."}, "notes": ["A shallow level's depth isn't the hybrid's own, since the model takes its mass and permittivity from the study in r²SCAN."], "caution": "Some of these results are doubtful; see the notes after them.", "structure": {"cell": {"a": 7.099, "b": 10.046, "c": 7.103}, "sites": [["Sr", "4c", 0.0069, 0.25, 0.0559], ["Sr", "8d", 0.2237, 0.0289, 0.7234], ["Si", "4c", 0.4811, 0.25, -0.0042], ["O", "4a", 0, 0, 0]], "relaxed_in": "r²SCAN+rVV10", "starting_structure": "a measured one from the Crystallography Open Database"}, "values": {"host_band_gap_eV": 0.7, "stable_charges": [0, -1], "transition_levels": [{"charges": "0/-1", "above_valence_band_eV": 0.0, "below_conduction_band_eV": 0.7, "kind": "shallow acceptor"}]}, "ground_state": {"method": "r²SCAN+rVV10", "program": "our DFT code", "energy_above_hull_meV_per_atom": 0, "magnetic_order": "none"}, "notes_on_the_results": {"notes": ["Charges from +1 to −1 were calculated, in a supercell of 60 atoms whose images lie 10.0 Å apart. There, at one mean-value k-point, away from Γ, VASP relaxed nine defect structures with PBEsol, and then, with r²SCAN+rVV10, the best at each charge that the defect held. A relaxation stops, often at its first step in the second functional, once it is predicted to gain under 4 meV more in the first or 8 meV in the second, and that gain is counted. One that runs out of steps may have up to 50 meV left. The size correction (after Kumagai and Oba) uses a static permittivity of 24 to 28 by axis, from our DFT code's perturbation theory with r²SCAN. That functional gives this crystal a direct gap of only 0.50 eV, so the permittivity is a rough one, from a coarse k-mesh that avoids the points of high symmetry. Of two sites it is on the one that is lowest at a charge of −1, by 0.00 eV in PBEsol. Its other charges were started only there, and on another site its levels may differ.", "VASP then ran HSE06 on two of the defect's structures and on the perfect cell, with the atoms held. Those are the states that were stable in r²SCAN or might become so, and the hybrid hasn't tested any other charge. The valence-band top is the perfect cell's highest level, moved by r²SCAN's step from its k-point to the true top, and the gap of 0.7 eV is HSE06's by our DFT code.", "As the Fermi level rises through the gap, the defect's charge goes from 0 to −1. (0/−1) is shallow: no deeper state of its hole was found, and a hydrogen-like model with a calculated band mass of 0.25 free-electron masses binds it by under 0.01 eV. No positive state was found to be stable in the gap.", "Counting from the valence-band top, the study from r²SCAN+rVV10's energies, in the same gap, has (0/−1) shallow, under 0.01 eV from the valence-band top by a hydrogen-like model.", "At a charge of −1, it has 2 O at 2.60 Å and 3 Si at 2.89 to 3.65 Å, where Sr had 2 O at 2.54 Å and 3 Si at 3.21 to 3.55 Å, and lies 0.3 Å off the site.", "In HSE06 some of the charge is in a band at a charge of 0, so that state is left out.", "These further numbers aren't settled. A state at a charge of 0 isn't counted, since some of the charge is in a band. If it is counted, then by HSE06's own states, at 0 and −1, (0/−1) lies 0.05 eV inside the valence band. The energy of so spread a hole depends on the cell. At its one k-point, the perfect crystal's highest filled level lies 0.26 eV below the valence-band top, and the hole gains up to 0.09 eV by exchange with itself.", "Places off the site weren't searched at a charge of −1, and so small an ion may lie lower at one. Only the nearest neighbours are listed, so longer bonds may be left out.", "The remaining notes are on the crystal's structure and ground state.", "In r²SCAN+rVV10, a gap as narrow as this crystal's is often half the real one, or less."]}, "run_times": {"this_property": ["Our DFT code, r²SCAN single point, 2 runs (20 atoms): 13 s (24 k-points) and 24 s (72 k-points) on 4 vCPUs (AMD EPYC).", "Our DFT code, r²SCAN single point with band energies (20 atoms, 54 k-points, bands at 74 k-points): 15 s on 16 vCPUs (AMD EPYC).", "Our DFT code, r²SCAN single point with band energies, 2 runs (20 atoms): 17 s (54 k-points, bands at 5 k-points) and 17 s (32 k-points, bands at 4 k-points) on 4 vCPUs (AMD EPYC).", "Our DFT code, HSE06 single point (20 atoms, 32 k-points): 62 s on 32 vCPUs (AMD EPYC).", "Our DFT code, r²SCAN DFPT permittivity and Born charges with their ground state (20 atoms, 3×3×3 k-mesh): 3.2 min on 16 vCPUs (AMD EPYC).", "Our DFT code, r²SCAN DFPT Γ-point phonons with their ground state (20 atoms, 3×3×3 k-mesh): 28 min on 16 vCPUs (AMD EPYC).", "pydefect, finite-size charge corrections, 9 runs: 2 to 3 s each on 4 vCPUs (AMD EPYC), summing to 25 s.", "Its runs, timed or not, include those on the perfect crystal, and the semilocal search for the defect's structures."]}}